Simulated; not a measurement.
{"formula": "Sc3TiRh4", "space_group": "P4/mmm", "property": "relaxed structure and formation energy", "method": {"name": "r²SCAN", "program": "dft", "known_error": "On alloys and other crystals with few anions or none in our tests, it missed measured formation enthalpies by 0.05 eV per atom and volumes by 1.5% on average. Its competing phases and elements may have used any of our builds. Put on one zero, their energies agreed within 0.13 meV per atom in nine of ten, but about one magnetic run in fifty ended in another state."}, "notes": ["A learned potential took the relaxation's first steps, and DFT finished it. No distortion of lower symmetry was looked for, except any that an order of spins or orbitals brings, so the crystal may be unstable against one.", "The hull is built from a list of measured and predicted phases of these elements, in the same method. Most of those were relaxed by a learned potential and then loosely by DFT, which in a few left the potential's cell as it was.", "In our tests the cohesive energies of 22 transition metals missed by 0.4 eV per atom on average, and a compound carries its elements' errors in proportion.", "The states at the Fermi level are averaged over about 0.1 eV.", "A label such as Sc1 counts that element's sites, in the structure's order.", "The formation energy is relative to hcp Sc (ferromagnetic in r²SCAN, unlike the real metal; the moments lower that metal by about 40 meV per Sc atom), ω-Ti (lower in r²SCAN than its usual form) and fcc Rh.", "Our list of phases has no other structure of this formula, so none was compared."], "structure": {"cell": {"a": 3.162, "c": 12.9}, "sites": [["Sc", "1a", 0, 0, 0], ["Sc", "2g", 0, 0, 0.2524], ["Ti", "1b", 0, 0, 0.5], ["Rh", "2h", 0.5, 0.5, 0.1279], ["Rh", "2h", 0.5, 0.5, 0.3859]], "relaxed_in": "r²SCAN", "before_relaxation": {"source": "a calculated one from the Alexandria database", "space_group": "P4/mmm", "cell": {"a": 3.143, "c": 13.287}, "sites": [["Sc", "1a", 0, 0, 0], ["Sc", "2g", 0, 0, 0.2527], ["Ti", "1b", 0, 0, 0.5], ["Rh", "2h", 0.5, 0.5, 0.1279], ["Rh", "2h", 0.5, 0.5, 0.3863]]}}, "values": {"formation_energy_eV_per_atom": -0.994, "energy_above_hull_meV_per_atom": 15, "cohesive_energy_eV_per_atom": 5.81, "band_gap_eV": 0.0, "states_at_fermi_level_per_eV_per_atom": 0.65, "unenhanced_sommerfeld_coefficient_mJ_per_K2_per_mol_of_atoms": 1.52, "density_g_per_cm3": 7.65, "volume_Å3_per_atom": 16.12, "magnetic_order": "none", "dimensions_of_bonding": 3, "is_polar": false, "nearest_neighbours_Å": {"Ti–Rh": 2.68, "Sc–Rh": 2.75}, "neighbours": {"Sc1": "8 Rh at 2.78 Å and 6 Sc (4 at 3.16 and 2 at 3.26 Å)", "Sc2": "8 Rh (4 at 2.75 and 4 at 2.82 Å), 5 Sc (4 at 3.16 and 1 at 3.26 Å) and 1 Ti at 3.19 Å", "Ti": "8 Rh at 2.68 Å, 4 Ti at 3.16 Å and 2 Sc at 3.19 Å", "Rh1": "8 Sc (4 at 2.75 and 4 at 2.78 Å) and 4 Rh at 3.16 Å", "Rh2": "4 Ti at 2.68 Å, 4 Sc at 2.82 Å and 5 Rh (1 at 2.94 and 4 at 3.16 Å)"}, "lowest_mixture_of_other_formulas": [{"formula": "ScRh", "space_group": "Pm-3m", "share_of_atoms": 0.75, "formation_energy_eV_per_atom": -1.075, "structure_is_from": "the Materials Project"}, {"formula": "TiRh", "space_group": "Cmcm", "share_of_atoms": 0.25, "formation_energy_eV_per_atom": -0.814, "structure_is_by_analogy": true}], "energy_above_that_mixture_meV_per_atom": 15}, "notes_on_the_results": {"notes": ["No lower state came from starting with parallel or opposed spins."]}, "run_times": {"relaxation_and_ground_state": ["The learned potential PET-MAD, first guess at the structure, which DFT may not use (8 atoms): 18 s on 4 vCPUs (AMD EPYC).", "r²SCAN single point, 9 runs: from 10 s (8 atoms, 256 k-points, light settings) to 30 s (16 atoms, 128 k-points, spin-polarised, light settings) on 4 vCPUs (AMD EPYC), summing to 2.6 min.", "r²SCAN single point (16 atoms, 128 k-points, spin-polarised, light settings): 11 s on 16 vCPUs (AMD EPYC).", "r²SCAN relaxation (8 atoms, 288 k-points, 6 steps): 14 s on 4 vCPUs (AMD EPYC).", "r²SCAN relaxation (8 atoms, 676 k-points, 6 steps): 12 s on 16 vCPUs (AMD EPYC).", "r²SCAN single point with band energies (8 atoms, 324 k-points, bands at 198 k-points): 8 s on 16 vCPUs (AMD EPYC).", "Together these used 21 vCPU-minutes."]}}